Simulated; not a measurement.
{"formula": "La5Au2In", "space_group": "I4/mcm", "property": "Bader charges", "method": {"name": "r²SCAN, with Bader's analysis of the density", "program": "our DFT code", "known_error": "In our tests on over 100 crystals, our DFT code's and VASP's mean charges of an element differed by 0.01 e in the median, and by about 0.3 e at most, in perchlorates, where our DFT code's match a calculation with all the electrons."}, "notes": ["Sites are numbered by element in the order of the structure's list, and are given only where an element's atoms differ by 0.05 e or more.", "A Bader charge is not an oxidation state: in a salt it's usually smaller, and in an alloy it also counts how the atoms share the space.", "Our own script averages the atoms' charges, and gives any maximum of the density on a bond between two like atoms of a non-metal or metalloid to those atoms.", "Electrons between the atoms, as in an electride, count as an atom's unless the density has a maximum there.", "The values leave out spin–orbit coupling."], "caution": "The crystal's structure or ground state is in some doubt; see the notes after the results.", "structure": {"cell": {"a": 8.444, "c": 14.006}, "sites": [["La", "4c", 0, 0, 0], ["La", "16l", 0.1572, 0.6572, 0.1444], ["Au", "8h", 0.3651, 0.8651, 0], ["In", "4a", 0, 0, 0.25]], "relaxed_in": "r²SCAN", "starting_structure": "a calculated one from the Alexandria database"}, "values": {"mean_charges_e": {"La": 1.12, "Au": -1.84, "In": -1.92}, "charges_of_unlike_sites_e": {"La1": 1.25, "La2": 1.09}, "mean_basin_volumes_Å3": {"La": 27.7, "Au": 34.0, "In": 43.0}}, "ground_state": {"method": "r²SCAN", "program": "our DFT code", "energy_above_hull_meV_per_atom": 12, "magnetic_order": "ferromagnetic"}, "notes_on_the_results": {"notes": ["The remaining notes are on the crystal's structure and ground state.", "DFT often gives a metal weak moments that the real one lacks, so this one's may not be real."]}, "run_times": {"this_property": ["Our DFT code, r²SCAN single point with Bader charges (16 atoms, 200 k-points, spin-polarised): 60 s on 16 vCPUs (AMD EPYC)."]}}